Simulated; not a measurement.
{"formula": "NaEuAs2O7", "space_group": "C2", "property": "orbital make-up of the electronic states", "method": {"name": "r²SCAN, with Löwdin's projections of the states", "program": "our DFT code", "known_error": "In our tests on 61 crystals, our DFT code and VASP agreed within 0.05 eV on a centre and 1 point on a share nine times in ten, but another choice of orbitals often changes a share by 10 to 60% of itself, and typically moves a centre by 0.1 eV, or by 0.3 for an early metal's d and 0.7 for a metal's p."}, "notes": ["Our DFT code projects the states on free atoms' orbitals, made orthogonal by Löwdin's method, and our own script averages over energy, so counts and shares are approximate.", "A shell's centre is the mean energy of the middle 80% of its filled states, over all its element's atoms, and its marks are the means around their 10% and 90% points. Its count includes its share of the bonds, so a formally empty shell has one too.", "What a shell has below the lowest energy that is counted, as in the 2s bands of N, O and F, is left out, so its count can be short.", "Energies are from the valence-band top, and states are counted down to −12 eV, or −17 for As 4s. A shell may have gaps between its marks, so its centre is a mean and needn't be a level. Weight in a distant band can pull a mark far out, and the centre too.", "The shares of the highest filled and the lowest empty state are means over any states that are degenerate with them. Those within 0.3 eV can differ, since a flatter band nearby can outweigh that state.", "The rest of the states lies in shells that aren't named, such as most elements' outer s, or in no orbital, as between the atoms. Most metals' empty p shells aren't projected on, so their neighbours' counts and shares take in part of that weight.", "The d shell of Eu is wide enough to take in part of the neighbours' states, so its weight in the filled states can be too high.", "These states are calculated without spin–orbit coupling, which would split Eu 4f.", "The remaining notes are on the crystal's structure and ground state.", "r²SCAN puts Eu's filled 4f levels too high, which narrows the gap of a compound of divalent Eu or closes it, and its volume can be 5% too small. It also binds trivalent Eu too weakly, by about 0.6 eV for each Eu atom beyond its usual error, in our test against measurement.", "Beside the open 4f shell of trivalent Ce, Eu or Yb, the gap in r²SCAN usually opens at the 4f levels, and was 4 to 8 times too narrow in our tests on five oxides.", "r²SCAN can choose the wrong magnetic order, or give one to a crystal that really has none."], "caution": "The crystal's structure or ground state is in some doubt; see the notes after the results.", "values": {"filled_shells": {"Eu 5d": {"electrons_per_atom": 1.1, "centre_eV": -3.14, "lower_mark_eV": -6.1, "upper_mark_eV": -1.3}, "Eu 4f": {"electrons_per_atom": 6.2, "centre_eV": -0.84, "lower_mark_eV": -1.8, "upper_mark_eV": -0.2}, "As 4s": {"electrons_per_atom": 0.5, "centre_eV": -8.65, "lower_mark_eV": -10.3, "upper_mark_eV": -6.9}, "As 4p": {"electrons_per_atom": 1.2, "centre_eV": -4.84, "lower_mark_eV": -7.1, "upper_mark_eV": -2.9}, "O 2p": {"electrons_per_atom": 4.9, "centre_eV": -2.48, "lower_mark_eV": -5.8, "upper_mark_eV": -0.9}}, "shares_within_0.3_eV_of_the_valence_band_top_percent": {"Eu 4f": 75, "O 2p": 23, "the rest": 2}, "shares_within_0.3_eV_of_the_conduction_band_bottom_percent": {"Eu 4f": 87, "O 2p": 10, "the rest": 2}, "shares_of_the_highest_filled_state_percent": {"Eu 4f": 65, "O 2p": 33, "the rest": 2}, "shares_of_the_lowest_empty_state_percent": {"Eu 4f": 91, "O 2p": 6, "the rest": 2}, "other_spins_edge_below_the_valence_band_top_eV": 0.66, "other_spins_edge_above_the_conduction_band_bottom_eV": 3.27, "top_and_bottom_have_opposite_spins": false}, "structure": {"cell": {"a": 7.144, "b": 9.36, "c": 5.017, "beta": 102.62}, "sites": [["Na", "2a", 0, 0, 0], ["Eu", "2a", 0, 0.6159, 0], ["As", "4c", 0.213, 0.2902, 0.4159], ["O", "2b", 0, 0.2305, 0.5], ["O", "4c", 0.1281, 0.8036, 0.2871], ["O", "4c", 0.1828, 0.4452, 0.2497], ["O", "4c", 0.2519, 0.1539, 0.219]], "relaxed_in": "r²SCAN", "starting_structure": "a calculated one from the Alexandria database"}, "ground_state": {"method": "r²SCAN", "program": "our DFT code", "energy_above_hull_meV_per_atom": 27, "magnetic_order": "ferromagnetic", "kind_of_order_is_decided_in_this_method": false}, "notes_on_the_results": {"notes": ["The remaining notes are on the crystal's structure and ground state.", "Its Eu has a moment of about 6 μB, which marks it as trivalent, or nearly so. The real trivalent ion has no moment in its ground state, since its orbital moment, which is left out here, cancels its spin. r²SCAN also puts its one empty majority-spin 4f level at or just above the Fermi level, which closes any real gap or makes it far too narrow.", "The magnetic order is undecided, since the lowest states are too close to rank with confidence.", "The gap depends on the order: in r²SCAN and on the same k-points, another state, with opposed spins and no net moment, has a gap that is 0.08 eV wider."]}, "run_times": {"this_property": ["Our DFT code, r²SCAN single point with density of states (11 atoms, 6×6×6 k-mesh, 1,200-point k-mesh for the density of states, spin-polarised): 55 s on 16 vCPUs (AMD EPYC)."]}}